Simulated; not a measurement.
{"property": "hyperfine couplings of a paramagnetic defect, as ESR and ENDOR would see them", "host": "bulk hexagonal BN", "formula": "BN", "defect": "C on a site of N next to Si on a site of B", "symbol": "C_N–Si_B", "charge": 1, "spin_S": "1/2", "method": "Every coupling is calculated by DFT, and not measured, in the plane-wave PAW program VASP 6.6.1 (a patched build), with the tensors as in Szász, Hornos, Marsman and Gali (Phys. Rev. B 88, 075202). Each is under its method's name: the screened hybrid HSE06; DD-PBE0, an unscreened hybrid with a share of 1/ε∞ = 0.262 of exact exchange (with ε∞ from r²SCAN in our DFT code); the meta-GGA r²SCAN; or the GGA PBEsol. With less exact exchange a trapped carrier tends to spread further. The cell has 168 sites, on the measured lattice (Wyckoff, Crystal Structures, volume 1, 1963), with the Γ point alone, a cutoff of 400 eV and the PAW files B, C, N and Si_GW. The starting structure and the spin came from an earlier search over sites, shapes and spins, in r²SCAN and HSE06 in our DFT code. HSE06 relaxed it at that spin, aiming at forces under 0.05 eV/Å. Each method was then made self-consistent at that one structure and spin, from HSE06's orbitals. The contact term includes VASP's perturbative term for the core's polarisation at B, C and N, which VASP finds with a GGA's potential in every method. It leaves out the frozen core's polarisation at Si. The calculation is scalar-relativistic, with no spin–orbit coupling, and so has no g shift and no orbital term. It has no vibrations either. Nuclear spins, moments and abundances are from EasySpin's table, after Stone (IAEA INDC(NDS)-0658 and 0650).", "lab_check": "For nuclei other than transition-metal guests' own, the method passed its check against 73 measured couplings of 45 centres: HSE06's median error in a coupling's size was 7%, with 65 within 30%. DD-PBE0's was 7%, r²SCAN's 10% and PBEsol's 19%. HSE06's median error in 16 measured quadrupole couplings' sizes was 8%, and 58 of 71 centres had the point group of their source's model. Signs weren't checked, and many of the measured values were read from abstracts or from others' tables. Another 8 measured centres have no finished calculation.", "known_error": "In tests in HSE06 on a few centres, the largest coupling of the atom with the most spin changed by up to 7% in a cell twice as large (5 centres, in SiC, AlN, Si₃N₄ and HfO₂), by up to 3% with a higher cutoff and finer grids (9 centres), and by under 1% when relaxed further (10). In the first two of those tests, weaker couplings changed by up to 11% and 6%. All of those were at the Γ point. For five more centres in smaller cells of InGaZnO₄, In₂O₃ and ZnO, three of them at a mean-value point, the higher cutoff and finer grids changed none by over 4%. In narrower gaps the spin reaches further, and the errors are larger: for Se⁺ in Si, in PBEsol, 512 sites on a mesh changed the nearest Si's coupling by about 20%, and a weaker one by over a factor of two. Each PAW file was tested on a few small radicals or free ions, against all-electron X2C in PySCF in the same functional, with the coupling's operator by our own code. Each isotope below has VASP's error in a for the worst test with s-like spin, and for the worst with pure p or d spin, whose a comes from polarisation alone, where there was such a test. Those errors are percentages of the all-electron HSE06 value, and a positive one lies on the side away from zero. With p or d spin, much of r²SCAN's and PBEsol's difference from HSE06 in a is this error in the core's treatment, so b and the atoms' spins compare the functionals more fairly. The field gradients weren't tested in that way. Quadrupole couplings of B, Zn, Ga, Ge and In may be somewhat off. Searching 61 defects again, with three times the random moves, found a lower state at 7 of their 183 stable charges (4%).", "definitions": "Couplings are for H = S·A·I, with the state's whole spin S, and include the sign of the isotope's magnetic moment. The isotropic part a is the contact term. The axial part b is half of the dipolar principal value of largest size, so an axial tensor has a + 2b along its axis and a − b across it. At g = 2, 28.0 MHz splits a line by 1 mT. Vzz is the electric field gradient's principal value of largest size, and η is |Vxx − Vyy|/|Vzz|. In the methods other than HSE06, b and Vzz are from the principal values whose axes lie nearest to HSE06's. An atom's spin is the net spin, in electrons, of all the space that is nearer to it than to any other atom, so a vacancy's is shared among its neighbours. The parts by angular momentum are those within its PAW sphere, which misses much of a diffuse orbital and can take in some of a neighbour's. Places are in Å from the defect's middle. They and the axes are in the Cartesian frame of the primitive cell below. A small v is a vacancy.", "structure_in_HSE06": {"in_words": "One C lies 0.44 Å from a 3-fold site of N, with 2 B at 1.51 Å and 1 Si at 1.74 Å. One Si lies 0.97 Å from a 3-fold site of B, with 3 N at 1.67 to 1.94 Å and 1 C at 1.74 Å. Those two atoms are 1.74 Å apart.", "atoms_as_element_x_y_z_spin": ["C 0.00 0.82 -0.29 0.66", "Si 0.00 -0.82 0.29 0.02", "B -1.33 1.46 -0.58 0.03", "B 1.33 1.46 -0.58 0.03", "N -1.38 -1.57 -0.29 0.02", "N 1.38 -1.57 -0.29 0.02", "N 0.00 -0.84 2.23 0.01"]}, "spin_on_all_atoms_by_element": {"HSE06": {"B": 0.07, "C": 0.66, "N": 0.24, "Si": 0.03}, "DD-PBE0": {"B": 0.08, "C": 0.66, "N": 0.24, "Si": 0.03}, "r²SCAN": {"B": 0.06, "C": 0.64, "N": 0.28, "Si": 0.02}, "PBEsol": {"B": 0.1, "C": 0.56, "N": 0.32, "Si": 0.02}}, "isotopes": {"¹³C": {"I": "1/2", "γ/2π_MHz/T": 10.708, "natural_abundance_percent": 1.07, "tests_on_radicals": {"with s-like spin": {"all_electron_a_in_HSE06_MHz": 288, "VASP's_error_percent": {"HSE06": 1, "r²SCAN": 9, "PBEsol": 5}}, "with pure p spin": {"all_electron_a_in_HSE06_MHz": 83.2, "VASP's_error_percent": {"HSE06": 5, "r²SCAN": 40, "PBEsol": 19}}, "VASP's_error_in_b_in_HSE06_percent": 3}}, "²⁹Si": {"I": "1/2", "γ/2π_MHz/T": -8.465, "natural_abundance_percent": 4.6832, "tests_on_radicals": {"with s-like spin": {"all_electron_a_in_HSE06_MHz": -416, "VASP's_error_percent": {"HSE06": 1, "r²SCAN": -5, "PBEsol": 2}}, "with pure p spin": {"all_electron_a_in_HSE06_MHz": -145, "VASP's_error_percent": {"HSE06": 3, "r²SCAN": -15, "PBEsol": 8}}, "VASP's_error_in_b_in_HSE06_percent": -1}}, "¹¹B": {"I": "3/2", "γ/2π_MHz/T": 13.663, "Q_barn": 0.04059, "natural_abundance_percent": 80.1, "tests_on_radicals": {"with s-like spin": {"all_electron_a_in_HSE06_MHz": 375, "VASP's_error_percent": {"HSE06": 1, "r²SCAN": 2, "PBEsol": 4}}, "with pure p spin": {"all_electron_a_in_HSE06_MHz": -22.0, "VASP's_error_percent": {"HSE06": 99, "r²SCAN": -81, "PBEsol": 5}}, "VASP's_error_in_b_in_HSE06_percent": 2}}, "¹⁴N": {"I": "1", "γ/2π_MHz/T": 3.078, "Q_barn": 0.02044, "natural_abundance_percent": 99.632, "tests_on_radicals": {"with s-like spin": {"all_electron_a_in_HSE06_MHz": 127, "VASP's_error_percent": {"HSE06": 2, "r²SCAN": 13, "PBEsol": 5}}, "with pure p spin": {"all_electron_a_in_HSE06_MHz": 26.2, "VASP's_error_percent": {"HSE06": 6, "r²SCAN": 67, "PBEsol": 22}}, "VASP's_error_in_b_in_HSE06_percent": 3}}}, "about_the_shells": "No symmetry was imposed on the runs. The approximate point group has those of the crystal's operations that keep the nearby atoms within 0.07 Å (0.2 Å in a flexible network, if its bonds match), and the main spins and their couplings within 15%, in HSE06 or on a mesh if one was run. Spins and tensors are averaged over it, since the supercell and its k-point often have less symmetry than the defect. Where they split like nuclei by more than that, the group found is too low. A shell is the nuclei of one element that lie about as far from the defect's middle and whose principal values match within about 5% of the largest, by symmetry or by chance. Its values are their mean, and its place, neighbours and axis are those of one of them. Only the defect's own atoms, those with the most spin and the most strongly coupled are given, and none that lies nearly as close to the defect's image in the next cell. The values are for one frozen structure, whose spin can be gathered on fewer atoms than ESR finds. A real centre that hops or tunnels between like distortions shows their average, and one on another of the host's sites may differ.", "approximate_point_group": "Cs", "shells": [{"nucleus": "¹³C", "count": 1, "role": "the defect's own and the one with the most spin in HSE06", "place_Å": "0.00 0.82 -0.29", "neighbours": "2 B at 1.51 Å and 1 Si at 1.74 Å", "spin_on_each_atom": {"HSE06": 0.656, "DD-PBE0": 0.66, "r²SCAN": 0.641, "PBEsol": 0.564}, "spin_in_its_sphere_in_HSE06": {"s": 0.017, "p": 0.332}, "isotropic_a_MHz": {"HSE06": 39.9, "DD-PBE0": 40.1, "r²SCAN": 80.6, "PBEsol": 28.4}, "core's_part_of_a_in_HSE06_MHz": -67.0, "axial_b_MHz": {"HSE06": 59.6, "DD-PBE0": 59.9, "r²SCAN": 59.7, "PBEsol": 51.5}, "principal_values_in_HSE06_MHz": [159, -20.0, -19.3], "axis_of_b_in_HSE06": "0.00 0.56 0.83"}, {"nucleus": "²⁹Si", "count": 1, "role": "the defect's own", "place_Å": "0.00 -0.82 0.29", "from_the_nearest_atom_with_the_most_spin_Å": 1.74, "neighbours": "3 N at 1.67 to 1.94 Å and 1 C at 1.74 Å", "spin_on_each_atom": {"HSE06": 0.025, "DD-PBE0": 0.025, "r²SCAN": 0.021, "PBEsol": 0.024}, "spin_in_its_sphere_in_HSE06": {"s": -0.004, "p": 0.001, "d": 0.015}, "isotropic_a_MHz": {"HSE06": 38.0, "DD-PBE0": 38.3, "r²SCAN": 37.0, "PBEsol": 29.6}, "axial_b_MHz": {"HSE06": -4.28, "DD-PBE0": -4.3, "r²SCAN": -4.16, "PBEsol": -3.83}, "principal_values_in_HSE06_MHz": [43.9, 40.7, 29.5], "axis_of_b_in_HSE06": "0.00 -0.52 0.86"}, {"nucleus": "¹¹B", "count": 2, "place_Å": "-1.33 1.46 -0.58", "from_the_nearest_atom_with_the_most_spin_Å": 1.51, "neighbours": "2 N at 1.43 to 1.44 Å and 1 C at 1.51 Å", "spin_on_each_atom": {"HSE06": 0.026, "DD-PBE0": 0.026, "r²SCAN": 0.019, "PBEsol": 0.027}, "spin_in_its_sphere_in_HSE06": {"s": -0.004}, "isotropic_a_MHz": {"HSE06": -20.2, "DD-PBE0": -20.3, "r²SCAN": -22.4, "PBEsol": -15.3}, "core's_part_of_a_in_HSE06_MHz": 0.06, "axial_b_MHz": {"HSE06": 2.31, "DD-PBE0": 2.32, "r²SCAN": 2.29, "PBEsol": 2.11}, "principal_values_in_HSE06_MHz": [-23.8, -21.3, -15.6], "axis_of_b_in_HSE06": "0.69 -0.28 0.67", "quadrupole_coupling_eQVzz/h_MHz": {"HSE06": 4.06, "DD-PBE0": 4.08, "r²SCAN": 4.09, "PBEsol": 3.77}, "η_in_HSE06": 0.09}, {"nucleus": "¹⁴N", "count": 2, "place_Å": "1.28 2.88 -0.71", "from_the_nearest_atom_with_the_most_spin_Å": 2.47, "neighbours": "3 B at 1.43 to 1.46 Å", "spin_on_each_atom": {"HSE06": 0.033, "DD-PBE0": 0.033, "r²SCAN": 0.037, "PBEsol": 0.039}, "spin_in_its_sphere_in_HSE06": {"s": 0.001, "p": 0.024}, "isotropic_a_MHz": {"HSE06": 2.76, "DD-PBE0": 2.77, "r²SCAN": 3.89, "PBEsol": 2.11}, "core's_part_of_a_in_HSE06_MHz": -1.83, "axial_b_MHz": {"HSE06": 1.87, "DD-PBE0": 1.86, "r²SCAN": 2.09, "PBEsol": 2.08}, "principal_values_in_HSE06_MHz": [6.51, 1.12, 0.67], "axis_of_b_in_HSE06": "-0.14 -0.34 0.93", "quadrupole_coupling_eQVzz/h_MHz": {"HSE06": -0.51, "DD-PBE0": -0.5, "r²SCAN": -0.55, "PBEsol": -0.63}, "η_in_HSE06": 0.45}, {"nucleus": "¹⁴N", "count": 2, "place_Å": "-1.38 -1.57 -0.29", "from_the_nearest_atom_with_the_most_spin_Å": 2.76, "neighbours": "2 B at 1.44 to 1.45 Å and 1 Si at 1.67 Å", "spin_on_each_atom": {"HSE06": 0.016, "DD-PBE0": 0.016, "r²SCAN": 0.019, "PBEsol": 0.021}, "spin_in_its_sphere_in_HSE06": {"s": 0.001, "p": 0.012}, "isotropic_a_MHz": {"HSE06": 1.92, "DD-PBE0": 1.94, "r²SCAN": 2.42, "PBEsol": 1.37}, "core's_part_of_a_in_HSE06_MHz": -0.9, "axial_b_MHz": {"HSE06": 1.09, "DD-PBE0": 1.08, "r²SCAN": 1.28, "PBEsol": 1.26}, "principal_values_in_HSE06_MHz": [4.1, 0.86, 0.81], "axis_of_b_in_HSE06": "0.59 0.65 -0.47", "quadrupole_coupling_eQVzz/h_MHz": {"HSE06": -1.32, "DD-PBE0": -1.33, "r²SCAN": -1.29, "PBEsol": -1.17}, "η_in_HSE06": 0.24}, {"nucleus": "¹⁴N", "count": 2, "place_Å": "-1.25 1.34 2.63", "from_the_nearest_atom_with_the_most_spin_Å": 3.21, "neighbours": "3 B at 1.43 to 1.46 Å", "spin_on_each_atom": {"HSE06": 0.015, "DD-PBE0": 0.015, "r²SCAN": 0.016, "PBEsol": 0.017}, "spin_in_its_sphere_in_HSE06": {"s": 0.001, "p": 0.011}, "isotropic_a_MHz": {"HSE06": 1.71, "DD-PBE0": 1.72, "r²SCAN": 2.07, "PBEsol": 1.36}, "core's_part_of_a_in_HSE06_MHz": -0.8, "axial_b_MHz": {"HSE06": 0.94, "DD-PBE0": 0.94, "r²SCAN": 1.02, "PBEsol": 0.96}, "principal_values_in_HSE06_MHz": [3.58, 0.79, 0.74], "axis_of_b_in_HSE06": "-0.25 0.06 0.97", "quadrupole_coupling_eQVzz/h_MHz": {"HSE06": -0.2, "DD-PBE0": -0.2, "r²SCAN": -0.18, "PBEsol": -0.17}, "η_in_HSE06": 0.46}, {"nucleus": "¹⁴N", "count": 2, "place_Å": "2.55 0.68 -0.60", "from_the_nearest_atom_with_the_most_spin_Å": 2.57, "neighbours": "3 B at 1.44 to 1.46 Å", "spin_on_each_atom": {"HSE06": 0.022, "DD-PBE0": 0.022, "r²SCAN": 0.024, "PBEsol": 0.025}, "spin_in_its_sphere_in_HSE06": {"s": 0.001, "p": 0.016}, "isotropic_a_MHz": {"HSE06": 0.85, "DD-PBE0": 0.85, "r²SCAN": 1.45, "PBEsol": 0.35}, "core's_part_of_a_in_HSE06_MHz": -1.23, "axial_b_MHz": {"HSE06": 1.19, "DD-PBE0": 1.18, "r²SCAN": 1.27, "PBEsol": 1.27}, "principal_values_in_HSE06_MHz": [3.24, -0.6, -0.08], "axis_of_b_in_HSE06": "0.29 -0.05 0.96", "quadrupole_coupling_eQVzz/h_MHz": {"HSE06": -0.42, "DD-PBE0": -0.41, "r²SCAN": -0.46, "PBEsol": -0.52}, "η_in_HSE06": 0.66}, {"nucleus": "¹¹B", "count": 1, "place_Å": "0.00 3.58 -0.71", "from_the_nearest_atom_with_the_most_spin_Å": 2.79, "neighbours": "3 N at 1.44 to 1.46 Å", "spin_on_each_atom": {"HSE06": 0.008, "DD-PBE0": 0.008, "r²SCAN": 0.008, "PBEsol": 0.01}, "spin_in_its_sphere_in_HSE06": {"p": 0.005}, "isotropic_a_MHz": {"HSE06": -1.65, "DD-PBE0": -1.61, "r²SCAN": -1.95, "PBEsol": -1.54}, "core's_part_of_a_in_HSE06_MHz": -0.85, "axial_b_MHz": {"HSE06": 0.58, "DD-PBE0": 0.58, "r²SCAN": 0.56, "PBEsol": 0.58}, "principal_values_in_HSE06_MHz": [-2.63, -1.82, -0.49], "axis_of_b_in_HSE06": "0.00 0.72 -0.69", "quadrupole_coupling_eQVzz/h_MHz": {"HSE06": 3.76, "DD-PBE0": 3.78, "r²SCAN": 3.78, "PBEsol": 3.49}, "η_in_HSE06": 0.04}], "agreement_between_methods": {"about": "Each is against HSE06. The overlap is 1 − Σ|s − s′|/Σ(|s| + |s′|) over all atoms, and is 1 where their spins are the same. The counts and the mean are over the shells above that have a principal value of 5 MHz or more in HSE06, and the mean is of the changes' sizes, in the principal value whose axis lies nearest to that of HSE06's largest. DD-PBE0 has nearly HSE06's share of exact exchange in this host, so their agreement is little test.", "DD-PBE0": {"overlap_of_the_atoms'_spins": 1.0, "shells_with_the_same_sign_of_a": "4 of 4", "same_strongest_shell": true, "mean_change_in_the_largest_principal_value_percent": 1}, "r²SCAN": {"overlap_of_the_atoms'_spins": 0.96, "shells_with_the_same_sign_of_a": "4 of 4", "same_strongest_shell": true, "mean_change_in_the_largest_principal_value_percent": 15}, "PBEsol": {"overlap_of_the_atoms'_spins": 0.91, "shells_with_the_same_sign_of_a": "4 of 4", "same_strongest_shell": true, "mean_change_in_the_largest_principal_value_percent": 16}}, "host_crystal": {"space_group": "P6_3/mmc", "primitive_cell_Å": ["2.5040 0.0000 0.0000", "-1.2520 2.1685 0.0000", "0.0000 0.0000 6.6610"], "supercell_matrix": [[-2, 3, -1], [-2, 3, 1], [5, 3, -1]], "nearest_image_Å": 12.8}, "run_times": ["a rough start in PBEsol or PBEsol+U, an HSE06 relaxation, and the couplings in HSE06 and then in the three other methods, in VASP (168 atoms): 2,224 s on 16 vCPUs (AMD EPYC)."]}